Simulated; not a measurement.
{"step": "HCO* → CO* + H*", "face": "IrSi(011)", "about": "Part of a network of reactions for the thermal atomic layer deposition of IrSi on itself. The slab was cut from the crystal at rev-vdW-DF2's lattice (a = 5.556, b = 3.295, c = 6.265 Å), and is 7.4 Å thick, with its lowest 50% of atoms held and Si outermost. In rev-vdW-DF2 it had the lowest surface energy, by only 1 to 3%, of 38 endings of 9 low-index faces that aren't polar, each in its smallest cell, at chemical potentials midway between those of the film's equilibria with its two neighbouring solids. In rev-vdW-DF2's tests of this slab with Cl, CO and an adatom, a finer k-mesh than the energies' moved an energy of adsorption by up to 0.03 eV (1.6%), and more held layers by 0.07 eV (4.1%), where the percentages are of those energies' mean size.", "method": "Plane-wave PAW DFT in our DFT code. rev-vdW-DF2 made the structures and vibrations, from starts that learned potentials proposed, and r²SCAN+rVV10, optB88-vdW and RPBE are single points on those structures. optB88-vdW is close kin to rev-vdW-DF2, so their agreement shows little, and RPBE has no dispersion, so it binds large fragments too weakly. A star marks what is adsorbed. Each fragment is alone in its cell on a clean face, where a film that grows is crowded and rough. Energies are electronic, with no zero-point energy unless they say so. The slab is Ir48Si48, with its lowest 48 atoms held, in a cell of 1.57 nm² by 22.5 Å, with a dipole correction. Its k-mesh is 2×2 shifted for structures and 2×2 shifted for energies, which are extrapolated from a Gaussian smearing of 0.2 eV. Each energy had a search for lower electronic states. rev-vdW-DF2's also tested for a magnet, and the other methods have spin only where it found one. Wavenumbers are with the slab held still, so by the reduced mass the stretch of a bond to one of its atoms is too low, by up to about half where that atom is much the lighter. Reactants and products are each at their lowest found, and apart, from runs that aren't among those timed here. Atoms count as bonded within 1.22 times the sum of their covalent radii plus 0.1 Å, and hollows of different stacking aren't told apart.", "search": "The learned potential PET-MAD began 18 scans and 40 guesses with the bonds half made, and refined the lowest, which it also tried at 24 other places. Another learned potential climbed from 32 copies of the lowest tops. DFT tried 2 of the lowest paths, and a lower one may exist. Moves between sites and conformers are taken to be faster than the step. One calculator jumped between all these structures, which is the likely cause of any warning on its trajectory's energy.", "known_errors": ["Against 15 barriers of small molecules on Ru, Rh, Ir and NiAl, derived from measurements (three are those of functionals that match molecular beams, one of them RPBE), the mean absolute error was 0.41 eV (46% of the mean size) in rev-vdW-DF2, 0.50 (55%) in r²SCAN+rVV10, 0.35 (39%) in optB88-vdW and 0.16 (18%) in RPBE. On average rev-vdW-DF2 put the 7 from the gas 0.56 eV (77%) too low, the 5 splittings on the surface 0.29 eV (31%) too low and the 3 recombinations 0.28 eV (22%) too high. In rev-vdW-DF2, 29 differences between them of over 0.2 eV (0.87 on average) were 58% off, and 86% had the right sign. So rev-vdW-DF2 missed our pass mark (0.2 eV and 25%, with differences under 50% off and 85% right in sign). RPBE met it. Trends between faces are barely tested. No measured case had a halogen, a precursor or a large ligand, or was on Mo or a silicide.", "A random 162 steps were searched again on PET-MAD alone, about three times as hard and from another seed. In rev-vdW-DF2 its top was over 0.1 eV lower (about 14% of a typical barrier) in 24, and that much higher in 11. Only 10 of the lower ones were converged saddles that lead to the products, and those were at most 0.5 eV lower.", "As a test of the program alone, VASP made r²SCAN+rVV10 single points on the same structures for 1099 steps of smaller fragments without spin. Its barriers differed from our DFT code's by a mean 0.004 eV (0.6% of their mean size), and by at most 0.03."], "outcome": "The top is a saddle that was converged on DFT's forces, with a negative curvature along its mode. DFT relaxations from its two sides gave the structures before and after it. Those could stop at 0.05 eV/Å, so either may be a shelf and no true minimum.", "top_above_the_reactants_eV": {"rev-vdW-DF2": 0.98, "r²SCAN+rVV10": 1.13, "optB88-vdW": 0.97, "RPBE": 0.89, "range": "0.24 eV, 24% of their mean size (0.16 eV without RPBE)"}, "reaction_energy_eV": {"rev-vdW-DF2": -0.1, "r²SCAN+rVV10": -0.1, "optB88-vdW": -0.07, "RPBE": -0.16, "range": "0.09 eV, 84% of their mean size (0.03 eV without RPBE)", "signs": "agree"}, "rates": {"about": "By transition-state theory, at kT/h over the highest in free energy of the top and the two sides, with no tunnelling, diffusion or count of equivalent paths. Where two fragments meet, a constant is per site, and is to be multiplied by both coverages. The adsorbate's atoms vibrate harmonically on a rigid slab, with imaginary modes and those under 50 cm⁻¹ raised to that, which understates the entropy of what is loosely bound.", "°C": [200, 300, 400], "forward": {"rev-vdW-DF2_zero_point_change_to_the_top_eV": -0.13, "rev-vdW-DF2_prefactor_over_the_top_at_300_°C_per_s": "2.9e+13", "log10_rate_constant_per_s": {"rev-vdW-DF2": [4.3, 6.0, 7.2], "r²SCAN+rVV10": [2.8, 4.7, 6.1], "optB88-vdW": [4.5, 6.1, 7.3], "RPBE": [5.3, 6.8, 7.9], "range": [2.5, 2.1, 1.8], "range_without_RPBE": [1.7, 1.4, 1.2]}}, "backward": {"rev-vdW-DF2_zero_point_change_to_the_top_eV": -0.01, "rev-vdW-DF2_prefactor_over_the_top_at_300_°C_per_s": "5.4e+12", "log10_rate_constant_per_s": {"rev-vdW-DF2": [1.4, 3.4, 4.8], "r²SCAN+rVV10": [-0.1, 2.1, 3.7], "optB88-vdW": [1.8, 3.8, 5.1], "RPBE": [1.7, 3.6, 5.0], "range": [1.9, 1.7, 1.4], "range_without_RPBE": [1.9, 1.7, 1.4]}}}, "in_rev-vdW-DF2": {"apart": {"HCO*": "C to 1 Ir and 1 Si; O to 1 Si", "CO*": "C to 2 Ir", "H*": "H to 1 Ir"}, "along_the_path": {"before": {"eV_against_the_top_on_the_structures_mesh": -0.17, "parting_C1–H2_Å": 1.12, "bonded": "C to 1 Ir"}, "top": {"eV_against_the_top_on_the_structures_mesh": 0.0, "parting_C1–H2_Å": 1.3, "bonded": "C to 2 Ir; H to 1 Ir"}, "after": {"eV_against_the_top_on_the_structures_mesh": -0.6, "parting_C1–H2_Å": 2.43, "bonded": "C to 2 Ir; H to 1 Ir"}}, "at_the_top": {"bonds_to_the_slab_Å": {"C1–Ir(s)": [2.0, 2.38], "H2–Ir(s)": [1.82]}, "own_bonds_Å": {"C1–H2": 1.3, "C1–O3": 1.2}, "bader_charge_e": -0.24, "bader_charges_e": {"C1": 0.83, "H2": -0.01, "O3": -1.07}, "work_function_eV": {"clean": 4.95, "with_it": 5.1}, "d_band_centre_of_the_bonded_atoms_when_clean_eV": -2.11, "largest_move_of_a_slab_atom_Å": 0.32, "wavenumbers_cm-1": "91i 66 196 322 424 703 1075 1516 1739", "structure_Å": "C1 0.00 0.00 1.22; H2 -1.28 -0.23 1.20; O3 0.37 0.39 2.29; Ir(s) 0.89 -0.43 -0.52; Ir(s) -1.66 0.61 -0.37"}}, "run_times": ["a search for a fragment's poses with the learned potential PET-MAD (99 atoms): 184 s on 16 vCPUs (Intel Xeon).", "a search for a step's saddles with the learned potential PET-MAD (99 atoms): 1,101 s on 16 vCPUs (Intel Xeon).", "rev-vdW-DF2 search for a saddle and its ends in our DFT code, with the learned potential PET-MAD choosing the steps (99 atoms): 1,151 s on 16 vCPUs (Intel Xeon).", "rev-vdW-DF2 relaxation of a slab in our DFT code (96 atoms): 55 s on 16 vCPUs (AMD EPYC).", "rev-vdW-DF2 single point on a slab in our DFT code, with a search for lower electronic states, 3 runs (96 to 99 atoms): 24 to 438 s each on 16 vCPUs (AMD EPYC, Intel Xeon).", "r²SCAN+rVV10 single point on a slab in our DFT code, with a search for lower electronic states, 2 runs (96 to 99 atoms): 126 to 158 s each on 16 vCPUs (AMD EPYC).", "optB88-vdW single point on a slab in our DFT code, with a search for lower electronic states, 2 runs (96 to 99 atoms): 24 to 87 s each on 16 vCPUs (AMD EPYC, Intel Xeon).", "RPBE single point on a slab in our DFT code, with a search for lower electronic states, 2 runs (96 to 99 atoms): 22 to 47 s each on 16 vCPUs (AMD EPYC).", "searches for saddles and their ends with a learned potential, and not DFT (99 atoms): 16 s on one shared H100.", "rev-vdW-DF2 force constants of an adsorbate by finite differences in our DFT code (99 atoms): 849 s on 16 vCPUs (Intel Xeon)."]}